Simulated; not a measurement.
{"formula": "Ni6RhPd", "space_group": "P4/mmm", "property": "plasma frequency and Fermi velocity", "method": {"name": "r²SCAN", "program": "The DFT code and BoltzTraP2 26.3.1", "known_error": "In our tests on 28 metals, its plasma frequencies missed the measured ones by 13% in the median and were mostly too high, most of all in the magnets Fe and FeSn, at 1.7 and 2.6 times the measured."}, "notes": ["BoltzTraP2 interpolated the bands from 1330 irreducible k-points. The sums over the Fermi surface are at 300 K, without spin–orbit coupling. The plasma frequency is Drude's, unscreened. All electrons are taken to have one mean free path λ, which isn't calculated. Correlations that make electrons heavier are left out.", "These are the figures of the magnetic order that is given, and can change much with that order.", "The remaining notes are on the crystal's structure and ground state.", "r²SCAN can give a metal moments that are too large, or that the real one lacks, and can choose the wrong order."], "caution": "The crystal's structure or ground state is in some doubt; see the notes after the results.", "structure": {"cell": {"a": 3.599, "c": 7.198}, "sites": [["Ni", "1a", 0, 0, 0], ["Ni", "1b", 0, 0, 0.5], ["Ni", "4i", 0, 0.5, 0.2465], ["Rh", "1c", 0.5, 0.5, 0], ["Pd", "1d", 0.5, 0.5, 0.5]], "relaxed_in": "r²SCAN", "starting_structure": "a calculated one from the Alexandria database"}, "values": {"plasma_frequency_eV": 6.12, "rms_fermi_velocity_1e5_m_per_s": 3.99, "resistivity_times_mean_free_path_1e-16_ohm_m2": 6.86, "lowest_plasma_frequency_eV": 5.95, "highest_plasma_frequency_eV": 6.2, "resistivity_times_mean_free_path_along_best_axis_1e-16_ohm_m2": 6.43, "resistivity_times_mean_free_path_along_worst_axis_1e-16_ohm_m2": 7.93, "spin_polarisation_of_current_percent": 39}, "ground_state": {"method": "r²SCAN", "program": "dft", "energy_above_hull_meV_per_atom": 22, "magnetic_order": "ferromagnetic"}, "notes_on_the_results": {"notes": ["The plasma frequency is 6.20 eV in the ab plane and 5.95 along c, with a root mean square of 6.12.", "The resistivity times λ is 6.43 × 10⁻¹⁶ Ω m² in the ab plane and 7.93 along c, with a harmonic mean of 6.86.", "The mean plasma frequency is 5.09 eV for the majority spin and 3.39 eV for the minority spin, which add in squares. In these sums the two spins have 0.14 and 0.91 states per eV and atom, with root-mean-square velocities of 9.08 and 2.37 × 10⁵ m/s. With one relaxation time, the current's spin polarisation is 39%, in favour of the majority spin.", "The remaining notes are on the crystal's structure and ground state.", "The ground state leaves out spin–orbit coupling, which is strong on Rh, and can change or remove the moments, and with them the order and any gap."]}, "run_times": {"this_property": ["r²SCAN single point with band energies, 10 runs (8 atoms, 968 k-points, spin-polarised): from 14 s (bands at 216 k-points) to 26 s (bands at 320 k-points) on 16 vCPUs (AMD EPYC), summing to 3.4 min.", "BoltzTraP2, band interpolation and Boltzmann transport, 4 runs (8 atoms): from 46 s (19 bands, 90 irreducible k-points) to 66 s (19 bands, 500 irreducible k-points) on 4 vCPUs (AMD EPYC), summing to 3.8 min.", "Together these used 70 vCPU-minutes."]}}